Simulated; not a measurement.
{"material": "amorphous Si₆₀Al₄₀ oxynitride with 31% N", "nominal_atomic_percent": {"Al": 15.63, "N": 18.88, "O": 42.03, "Si": 23.45}, "how_its_cells_were_made": "The learned potential PET-MAD-S 1.6 cooled 6 melts of about 99 atoms (starting temperature 3900 to 4300 K) at 86 to 95 K/ps, with its pressure corrected to DFT's, to 45% of their starting temperature, and then to 300 K in a few ps. VASP, in r²SCAN+rVV10 without spin, then relaxed each glass's atoms and volume at 0 K. Springs kept the hot anions from pairing. So fast a quench leaves more disorder than a real glass has, and the composition may really crystallise or unmix.", "cell": "Number 5 of 6. One cell's values scatter about the glass's.", "atoms_in_the_cell": {"Al": 15, "N": 19, "O": 42, "Si": 24}, "structure": {"method": "A learned potential's quench, last relaxed in r²SCAN+rVV10 by our DFT code.", "cubic_cell_side_angstrom": 10.575, "positions_angstrom": {"Al": [[0.83, 1.74, 3.57], [3.35, 8.06, 1.19], [8.42, 4.79, 8.61], [6.51, 2.55, 3.03], [4.81, 8.24, 8.95], [2.75, 2.16, 9.47], [10.31, 8.58, 7.18], [1.72, 0.22, 1.41], [8.94, 1.81, 9.79], [1.68, 4.23, 3.75], [10.23, 5.44, 6.27], [5.75, 0.09, 7.61], [3.99, 1.79, 3.99], [2.42, 9.55, 3.82], [8.55, 7.07, 1.07]], "N": [[2.7, 7.09, 6.41], [2.39, 6.54, 1.43], [8.83, 2.28, 6.2], [10.11, 4.74, 7.93], [5.6, 10.36, 1.25], [6.3, 8.64, 3.51], [4.39, 6.42, 8.29], [3.4, 4.98, 3.52], [6.68, 9.79, 6.25], [7.85, 8.6, 0.23], [6.02, 5.74, 4.39], [4.15, 4.46, 6.23], [8.69, 8.51, 8.0], [8.79, 4.99, 5.25], [7.05, 5.28, 7.31], [2.5, 9.8, 5.75], [5.85, 1.99, 7.1], [10.2, 1.09, 8.52], [1.42, 3.29, 9.92]], "O": [[5.23, 2.3, 10.4], [1.13, 0.08, 3.28], [6.58, 0.84, 3.5], [0.05, 7.26, 6.09], [0.83, 10.37, 10.56], [7.5, 7.4, 5.58], [2.73, 9.44, 2.01], [10.17, 6.87, 1.6], [9.58, 10.16, 6.34], [3.81, 8.5, 10.25], [0.92, 1.9, 1.73], [0.89, 1.36, 6.06], [6.22, 4.75, 9.72], [7.74, 0.63, 7.92], [3.53, 1.7, 6.04], [1.76, 7.9, 3.99], [8.52, 6.3, 9.83], [0.85, 4.46, 1.87], [4.3, 9.36, 7.62], [2.24, 0.76, 8.26], [10.55, 3.15, 4.2], [6.42, 7.37, 8.92], [4.19, 10.52, 3.79], [0.95, 9.16, 8.21], [3.11, 1.04, 0.32], [4.52, 2.0, 2.29], [8.01, 2.99, 8.71], [3.74, 2.97, 8.36], [4.8, 8.11, 5.47], [9.55, 3.04, 0.33], [2.07, 4.97, 7.86], [7.4, 6.46, 2.16], [5.24, 3.09, 4.34], [1.08, 5.38, 5.02], [2.36, 2.54, 3.9], [7.89, 0.75, 0.06], [6.58, 3.6, 1.6], [4.75, 6.92, 2.13], [0.68, 5.78, 10.09], [4.24, 4.59, 0.84], [6.02, 9.9, 9.25], [8.05, 2.96, 3.64]], "Si": [[8.99, 3.37, 4.79], [6.92, 10.05, 0.11], [10.02, 1.22, 6.83], [3.66, 5.61, 1.98], [5.61, 3.83, 0.38], [0.86, 6.04, 1.1], [2.32, 0.68, 6.55], [4.66, 1.2, 0.9], [1.5, 6.99, 5.24], [5.7, 10.19, 2.99], [7.32, 5.77, 5.64], [3.34, 5.71, 7.22], [8.1, 9.81, 7.09], [3.54, 8.6, 6.35], [0.5, 3.16, 0.77], [7.96, 7.79, 9.33], [7.5, 2.19, 7.34], [4.41, 2.89, 6.94], [6.17, 6.93, 3.04], [5.91, 5.8, 8.47], [0.82, 10.55, 8.99], [4.68, 4.66, 4.59], [0.91, 4.65, 8.94], [6.35, 8.52, 5.23]]}}, "density": {"method": "The volume that VASP's r²SCAN+rVV10 gave after the learned potential's quench.", "known_error": "It was 4% from the measured density (root mean square) in 45 oxide glasses and dense films.", "g_per_cm3": 2.83}, "thermal_conductivity": {"method": "Calculated by the harmonic theory of Allen and Feldman, in r²SCAN+rVV10 without spin, by our plane-wave PAW DFT code. That relaxed the cell's atoms again at its volume, to 0.003 eV/Å, and found its force constants by perturbation theory, at 500 eV and Γ. They were interpolated to 4×4×4 wavevectors, with the long-ranged forces of the Born charges. A mode's diffusivity sums its couplings to the others by the heat flux, and we gave that sum's delta function a Gaussian's standard deviation of 1.6 meV, which is four spacings of the lower half of the modes. The modes have Bose–Einstein statistics, and the structure is frozen at every temperature. Anharmonicity, the long free paths of sound waves, any electrons' heat and a film's interfaces are left out.", "known_error": "It usually reads low, and it failed its check on films. For about 55 bulk oxide glasses at room temperature, it gave a median 0.8 of the measured value, and 0.65 to 1.1 for eight in ten. About a quarter of those were measured as diffusivities, which we multiplied by our own heat capacities. For 19 oxide and nitride films the median was 0.8 too, but that range was 0.5 to 1.6, and it predicted the changes between one laboratory's films no better than assuming none. In–Zn and In–Ga–Zn oxides read 0.45 to 0.75, and no oxide of Hf or Zr could be checked. Other temperatures are nearly unchecked, and the cold values can be much lower still, as Si₃N₄'s was at 100 K.", "cautions": ["Some of these results are doubtful; see the notes after them."], "at_300_k_w_per_m_k": 1.18, "along_x_y_and_z_at_300_k_w_per_m_k": [1.23, 1.2, 1.1], "by_temperature_w_per_m_k": {"100 K": 0.47, "150 K": 0.728, "200 K": 0.924, "250 K": 1.07, "300 K": 1.18, "400 K": 1.32, "500 K": 1.41, "600 K": 1.47}, "notes_on_the_results": {"cautions": ["In this cell, halving or doubling the Gaussian changes the value at 100 K by 11%."]}}, "dielectric_response": {"method": "Perturbation theory in r²SCAN+rVV10 by our DFT code, on a shifted 2×2×2 mesh, with the ions' part from the harmonic modes at Γ. One soft mode can dominate that part in a cell.", "known_error": "These weren't themselves checked against measurements. In 356 oxide cells both constants were a median 2% above those of a method in VASP, whose static constant erred by about 25% against measured oxides. That one was 1.6 to 1.8 times too high for five of nine films with much La or Zr, and only 0.4 to 0.6 of the four highest measured constants, those of Nb₂O₅, SrTa₂O₆, LaLuO₃ and a bismuth borate.", "electronic_dielectric_constant": 2.94, "static_dielectric_constant": 6.88, "mean_born_charges_e": {"Al": 2.83, "N": -2.14, "O": -1.85, "Si": 3.15}}, "run_times": ["r²SCAN+rVV10 relaxation, perturbation theory with a field and Allen–Feldman sums in our DFT code (100 atoms): 368 s on 16 vCPUs (AMD EPYC)."]}